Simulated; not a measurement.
{"formula": "Hf3N4", "space_group": "C2/m", "property": "point defect", "of": {"defect": "interstitial Hf"}, "method": {"name": "HSE06 supercell at one k-point, with the atoms held where r²SCAN left them after a search in PBEsol, and corrected for its size", "program": "VASP 6.6.1, with our DFT code for the band gap and the permittivities, and pydefect 0.10.1 for the correction"}, "notes": ["Charges from +4 to +2 were calculated, in a supercell of 63 atoms whose images lie 9.6 Å apart. There, at one mean-value k-point, away from Γ, VASP relaxed nine defect structures with PBEsol, and then, with r²SCAN, the best at each charge that the defect held. A relaxation stops, often at its first step in the second functional, once it is predicted to gain under 4 meV more in the first or 8 meV in the second, and that gain is counted. One that runs out of steps may have up to 50 meV left. The size correction (after Kumagai and Oba) uses a static permittivity of 31 to 64 by axis.", "Each charge's spin was chosen at a k-point that splits degenerate levels, and in PBEsol unless another came close there, so a higher one may be the true one. Only its likeliest places were calculated, so a lower one may have been missed. Only the nearest neighbours are listed, so longer bonds may be left out.", "A shallow level's depth isn't the hybrid's own, since the model takes its mass and permittivity from the study in r²SCAN.", "The remaining notes are on the crystal's structure and ground state.", "The gap in r²SCAN is typically 20 to 30% too narrow, by our tests."], "caution": "Some of these results are doubtful; see the notes after them.", "structure": {"cell": {"a": 10.579, "b": 3.201, "c": 5.631, "beta": 105.48}, "sites": [["Hf", "2a", 0, 0, 0], ["Hf", "4i", 0.2272, 0, 0.7262], ["N", "4i", 0.1547, 0, 0.3401], ["N", "4i", 0.3799, 0, 0.1098]], "relaxed_in": "r²SCAN", "starting_structure": "a calculated one from the Open Quantum Materials Database"}, "values": {"host_band_gap_eV": 1.89, "stable_charges": [4, 3, 2, 1, 0], "further_charges_may_be_stable": true, "transition_levels": [{"charges": "+4/+3", "above_valence_band_eV": null, "below_conduction_band_eV": null}, {"charges": "+3/+2", "above_valence_band_eV": null, "below_conduction_band_eV": null}, {"charges": "+2/+1", "above_valence_band_eV": null, "below_conduction_band_eV": null}, {"charges": "+1/0", "above_valence_band_eV": 1.89, "below_conduction_band_eV": 0.0, "kind": "shallow donor"}]}, "ground_state": {"method": "r²SCAN", "program": "our DFT code", "energy_above_hull_meV_per_atom": 0, "magnetic_order": "none"}, "notes_on_the_results": {"notes": ["VASP then ran HSE06 on three of the defect's structures and on the perfect cell, with the atoms held. Those are the states that were stable in r²SCAN or might become so, with any other spin that lay lowest in PBEsol but that neither of the two could hold, and the hybrid hasn't tested any other charge. The valence-band top is the perfect cell's highest level, moved by r²SCAN's step from its k-point to the true top, and the gap of 1.9 eV is HSE06's by our DFT code. These values leave out spin–orbit coupling, which hardly changes the ground state's gap.", "A carrier is widely spread in the hybrid. In so small a cell its exchange with itself and the size correction then make its level too deep, so that isn't settled.", "As the Fermi level rises through the gap, the defect's charge goes from +4 to +3, then +2, then +1, then 0. (+4/+3) isn't settled, and came out 1.52 eV above the valence-band top and 0.37 eV below the conduction-band bottom. (+3/+2) isn't settled, and came out 1.55 eV above the valence-band top and 0.33 eV below the conduction-band bottom. (+2/+1) is shallow: no supercell had that charge, and a hydrogen-like model with a calculated band mass of 0.55 free-electron masses binds it by roughly 0.018 eV. (+1/0) is shallow: no supercell had that charge, and a hydrogen-like model with a calculated band mass of 0.55 free-electron masses binds it by under 0.01 eV. No negative state was found to be stable in the gap.", "Counting from the valence-band top, the study from r²SCAN's energies, in the same gap, has (+4/+3) at 1.61 eV; (+3/+2) at 1.63 eV; (+2/+1) shallow, about 0.018 eV from the conduction-band bottom by a hydrogen-like model; (+1/0) shallow, under 0.01 eV from the conduction-band bottom by a hydrogen-like model.", "At a charge of +4, it has 6 N at 2.13 to 2.38 Å. At a charge of +3, with one unpaired electron, it has 6 N at 2.13 to 2.36 Å. At a charge of +2, it has 6 N at 2.13 to 2.34 Å.", "At a charge of +3 and +2 a carrier has a wide orbital, which in so small a cell gains up to 0.16 eV too much by exchange with itself, so it may be bound that much less.", "Where Hf has a partly filled d or f shell, its levels are less sure, since its structures and spins come from semilocal functionals, and a hybrid too can misplace such a shell. No run was made at a charge of +1 and 0, so a deeper state there isn't ruled out. No run was made at a negative charge, since the search stops where PBEsol shows no level of the defect's own for more electrons, so such a state isn't ruled out."], "on_the_method": {"known_error": "This sort of defect wasn't checked systematically, but donors' levels deeper than 0.1 eV were 0.3 eV from measured ones on average, and anion vacancies' 0.5 eV."}}, "run_times": {"this_property": ["Our DFT code, r²SCAN single point (7 atoms, 108 k-points): 7 s on 4 vCPUs (Intel Xeon).", "Our DFT code, HSE06 single point with band energies (7 atoms, 196 k-points, bands at 4 k-points): 2.3 min on 16 vCPUs (Intel Xeon).", "Our DFT code, r²SCAN single point with band energies (7 atoms, 225 k-points, bands at 4 k-points): 10 s on 4 vCPUs (Intel Xeon).", "Our DFT code, r²SCAN DFPT Γ-point phonons, permittivity and Born charges with their ground state (7 atoms, 240 k-points, further k-points of its own for the field's response): 59 s on 16 vCPUs (AMD EPYC).", "pydefect, finite-size charge corrections, 15 runs: 2 to 4 s each on 4 vCPUs, summing to 43 s.", "Its runs, timed or not, include those on the perfect crystal, and the semilocal search for the defect's structures."]}}